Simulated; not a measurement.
{"formula": "Hf4GaSnN2", "space_group": "P-6m2", "property": "orbital make-up of the electronic states", "method": {"name": "r²SCAN, with Löwdin's projections of the states", "program": "our DFT code", "known_error": "In our tests on 61 crystals, our DFT code and VASP agreed within 0.05 eV on a centre and 1 point on a share nine times in ten, but another choice of orbitals often changes a share by 10 to 60% of itself, and typically moves a centre by 0.1 eV, or by 0.3 for an early metal's d and 0.7 for a metal's p."}, "notes": ["Our DFT code projects the states on free atoms' orbitals, made orthogonal by Löwdin's method, and our own script averages over energy, so counts and shares are approximate.", "A shell's centre is the mean energy of the middle 80% of its filled states, over all its element's atoms, and its marks are the means around their 10% and 90% points. Its count includes its share of the bonds, so a formally empty shell has one too.", "What a shell has below the lowest energy that is counted, as in the 2s bands of N, O and F, is left out, so its count can be short.", "Energies are from the Fermi level, and states are counted down to −12 eV, or −17 for Ga 4s and Sn 5s. A shell may have gaps between its marks, so its centre is a mean and needn't be a level. Weight in a distant band can pull a mark far out, and the centre too.", "Densities of states are of both spins, and are converged to about 5%, except beside narrow peaks and in dips. Those at the Fermi level are averaged over about 0.1 eV, so beside a steep edge they take in its tail.", "The rest of the states lies in shells that aren't named, such as most elements' outer s, or in no orbital, as between the atoms. Most metals' empty p shells aren't projected on, so their neighbours' counts and shares take in part of that weight.", "These states are calculated without spin–orbit coupling, which would split Hf 5d and Sn 5p."], "structure": {"cell": {"a": 3.227, "c": 14.17}, "sites": [["Hf", "2g", 0, 0, 0.3317], ["Hf", "2h", "1/3", "2/3", 0.1538], ["Ga", "1a", 0, 0, 0], ["Sn", "1d", "1/3", "2/3", 0.5], ["N", "2i", "2/3", "1/3", 0.241]], "relaxed_in": "r²SCAN", "starting_structure": "a calculated one from the Open Quantum Materials Database"}, "values": {"filled_shells": {"Hf 5d": {"electrons_per_atom": 2.8, "centre_eV": -3.35, "lower_mark_eV": -7.0, "upper_mark_eV": -0.6}, "Ga 4s": {"electrons_per_atom": 1.1, "centre_eV": -6.56, "lower_mark_eV": -9.0, "upper_mark_eV": -3.8}, "Ga 4p": {"electrons_per_atom": 2.2, "centre_eV": -2.86, "lower_mark_eV": -7.1, "upper_mark_eV": -1.2}, "Sn 5s": {"electrons_per_atom": 1.3, "centre_eV": -8.27, "lower_mark_eV": -11.1, "upper_mark_eV": -4.0}, "Sn 5p": {"electrons_per_atom": 2.7, "centre_eV": -4.0, "lower_mark_eV": -8.5, "upper_mark_eV": -1.6}, "N 2p": {"electrons_per_atom": 4.0, "centre_eV": -6.03, "lower_mark_eV": -7.3, "upper_mark_eV": -4.7}}, "states_at_the_fermi_level_per_eV_per_atom": 0.36, "mean_states_per_eV_per_atom_in_ranges_from_the_fermi_level": {"−1.5 to 0 eV": 0.3, "−0.3 to 0 eV": 0.34, "0 to 0.3 eV": 0.4, "0 to 1.5 eV": 0.48}, "shares_at_the_fermi_level_percent": {"Hf 5d": 73, "Ga 4p": 7, "Sn 5p": 7, "N 2p": 5, "Sn 5s": 1, "Ga 4s": 1, "the rest": 5}, "states_at_the_fermi_level_per_eV_per_atom_of_its_element": {"Hf 5d": 0.53, "Ga 4s": 0.022, "Ga 4p": 0.21, "Sn 5s": 0.043, "Sn 5p": 0.2, "N 2p": 0.075}}, "ground_state": {"method": "r²SCAN", "program": "our DFT code", "energy_above_hull_meV_per_atom": 77, "magnetic_order": "none"}, "notes_on_the_results": {"notes": ["Within 1.5 eV of the Fermi level the density of states, per eV and atom and averaged over about 0.1 eV, is highest (0.82) at the upper end of that range. Within 1.5 eV of the Fermi level it is lowest (0.26) at −0.95 eV."]}, "run_times": {"this_property": ["Our DFT code, r²SCAN single point with density of states (8 atoms, 507 k-points, 2,645-point k-mesh for the density of states): 74 s on 4 vCPUs (AMD EPYC)."]}}